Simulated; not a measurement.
{"formula": "BiSbO3", "space_group": "C2/c", "property": "spin–orbit splittings at the band edges", "method": {"name": "r²SCAN with spin–orbit coupling", "program": "dft", "known_error": "In our tests on 11 semiconductors with no atom heavier than tellurium, r²SCAN's split-off energies were typically 5% under the measured ones (in Carrier and Wei, arXiv:cond-mat/0403409), while its gaps are usually too narrow, and its spin splittings have had only one test against measurement (Sakano et al., arXiv:1205.3005)."}, "notes": ["The bands, and so the gap, were made self-consistent with spin–orbit coupling, with no atom moved.", "The crystal has an inversion, which with time reversal keeps every level twofold, so no band's spins are split.", "Coordinates of k are in the reciprocal axes of the conventional cell.", "The remaining notes are on the crystal's structure and ground state.", "With spin–orbit coupling a gap in r²SCAN is usually too narrow, so it needn't be nearer the real one than the gap without."], "values": {"r²SCAN_gap_without_the_coupling_eV": 2.45, "r²SCAN_gap_with_the_coupling_eV": 1.99, "valence_top_at": "zone-boundary point k = (1, 0, 0)", "conduction_bottom_at": "zone-boundary point k = (1, 0, 0)", "valence_spin_splitting_meV": 0, "valence_spin_splitting_coefficient_α_eV_Å": 0, "conduction_spin_splitting_meV": 0, "conduction_spin_splitting_coefficient_α_eV_Å": 0}, "structure": {"cell": {"a": 10.721, "b": 6.058, "c": 10.968, "beta": 104.96}, "sites": [["Bi", "4c", 0.25, 0.25, 0], ["Bi", "4e", 0, 0.238, 0.25], ["Sb", "8f", 0.1314, 0.3323, 0.6403], ["O", "8f", 0.0757, 0.3583, 0.086], ["O", "8f", 0.1399, 0.4459, 0.8135], ["O", "8f", 0.1969, 0.075, 0.3754]], "relaxed_in": "r²SCAN", "starting_structure": "a calculated one from the Alexandria database"}, "ground_state": {"method": "r²SCAN", "program": "dft", "energy_above_hull_meV_per_atom": 114, "magnetic_order": "none"}, "notes_on_the_results": {"notes": ["Without the coupling, neither edge is a threefold level that lies clear of the other bands, so no split-off energy is given.", "The remaining notes are on the crystal's structure and ground state.", "Another structure of this formula, one built by analogy with a form of SbAsO₃, in space group P2_1/c, lies 47 meV per atom below the crystal.", "Without spin–orbit coupling, a wide gap in r²SCAN of an oxide of Bi is typically within about 10% of the measured edge of absorption."]}, "run_times": {"this_property": ["r²SCAN+SOC single point with band energies (20 atoms, 30 k-points, with a search for the band edges over many further k-points): 22 s on 16 vCPUs (AMD EPYC)."]}}